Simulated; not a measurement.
{"material": "amorphous Ti₄₉Nb₃₇Si₁₄ oxide", "family": "optical oxide films and glasses", "design": {"base": "Ti", "second": "Si", "second_percent": 14, "third": "Nb", "third_percent": 37, "fourth": null, "fourth_percent": 0}, "nominal_atomic_percent": {"Nb": 11.62, "O": 68.6, "Si": 4.4, "Ti": 15.38}, "method": "One cell of this glass, which learned potentials quenched from the melt and DFT then relaxed. One cell's values scatter about the glass's. Springs kept the hot anions from pairing. So fast a quench leaves more disorder than a real glass has, and the composition may really crystallise or unmix. VASP then calculated the cells in r²SCAN+rVV10 at one k-point, without spin. A cell counts as relaxed if no force is over 0.15 eV/Å. A learned potential proposes how the ions follow a strain or a field, and directions in which it slides are pinned. That can leave one cell's modulus a fifth too high. The moduli are Voigt's averages, an upper bound. Neighbours are counted within 1.32 times the cation's usual distance to its three nearest anions, and their means are over the cations. The mean bond length averages each kind of bond's median. The formation energy is from the elements' crystals and molecules, whose runs had their own cutoff and k-meshes, with no correction. The electrons' responses are plain r²SCAN's. The spectrum is of independent electrons on a finer mesh, with the empty bands raised by HSE06's shift. Tauc's line is fitted where α is 30,000 to 200,000 per cm, and no gap is given where it ends well below the cells' lowest transitions. The index is at 633 nm, from ε∞ in a finite field, with that spectrum's dispersion.", "check_against_measurements": {"summary": "Against measurements on dense films and bulk glasses of oxides and oxynitrides, this method's mean error, and its root-mean-square error in a change, were: density 1% low and 5% (45 cases); Young's modulus 18% low and 21% (29 cases); index 1% high and 3% (34 cases); dielectric constant κ 3% low and 37% (76 cases); Tauc gap 13% low and 23% (31 cases, and 1 with no value). Over amorphous materials of all sorts, they were 1% high and 2% for 50 bond lengths, and 1% high and 13% for 53 coordination numbers. No formation energy or thermal conductivity was compared.", "properties": {"density": {"bar": "met", "least_change_taken_as_resolved": "12%"}, "Young's modulus": {"bar": "missed, with an error in a change of 21% (23% among films), against a bar of 11% and 64% for predicting no change", "least_change_taken_as_resolved": "26%"}, "refractive index": {"bar": "missed, with an error in a change of 4.1% among films, against a bar of 3.5% and 19% for predicting no change", "least_change_taken_as_resolved": "7%"}, "dielectric constant κ": {"bar": "missed, with an error in a change of 37% (45% among films), against a bar of 15% and 90% for predicting no change", "least_change_taken_as_resolved": "57%"}, "Tauc gap": {"bar": "missed, with an error in a change of 23%, against a bar of 9% and 39% for predicting no change", "least_change_taken_as_resolved": "26%"}, "mean bond length": {"bar": "missed, with an error in a change of 2.7% among films, against a bar of 2% and 22% for predicting no change", "least_change_taken_as_resolved": "4%"}, "mean coordination number": {"bar": "missed, with an error in a change of 13% (15% among films), against a bar of 10% and 69% for predicting no change", "least_change_taken_as_resolved": "17%"}}}, "atoms_in_the_cell": {"Nb": 12, "O": 70, "Si": 4, "Ti": 16}, "density_g_per_cm3": 4.143, "youngs_modulus_gpa": 112.677, "mean_coordination": 5.5, "mean_bond_length_angstrom": 1.934, "formation_energy_ev_per_atom": -3.052, "static_dielectric_constant": 24.199, "refractive_index": 2.283, "tauc_gap_ev": 3.962, "bulk_modulus_gpa": 96.353, "shear_modulus_gpa": 43.168, "electronic_dielectric_constant": 4.924, "hse06_gap_between_levels_at_gamma_ev": 4.012, "failures": [], "structure_from_the_learned_potential": {"cubic_cell_side_angstrom": 10.747, "positions_angstrom": {"Nb": [[0.734, 5.527, 3.859], [6.155, 10.138, 10.702], [8.656, 10.632, 8.767], [4.109, 0.74, 7.797], [8.447, 9.809, 4.41], [2.288, 3.302, 8.318], [6.742, 2.42, 3.308], [2.714, 9.202, 0.609], [1.225, 6.548, 0.492], [8.675, 5.599, 10.624], [0.411, 0.849, 5.96], [4.242, 4.419, 5.613]], "O": [[10.538, 6.093, 10.172], [1.358, 9.807, 6.293], [1.992, 9.322, 8.996], [2.558, 7.251, 10.082], [5.203, 1.136, 3.337], [4.39, 8.348, 4.393], [8.892, 7.618, 0.681], [8.172, 10.365, 0.095], [8.181, 1.857, 2.318], [0.394, 6.428, 2.282], [0.032, 2.249, 1.129], [9.929, 0.262, 4.652], [7.524, 6.188, 5.305], [7.249, 5.955, 1.277], [10.552, 10.576, 1.81], [6.107, 9.515, 1.912], [2.535, 5.431, 4.403], [9.093, 4.885, 6.965], [5.202, 4.545, 7.285], [0.524, 3.52, 8.717], [6.127, 3.654, 4.976], [6.545, 9.332, 4.493], [1.588, 1.656, 4.866], [4.275, 9.333, 10.282], [6.263, 3.92, 2.29], [6.47, 8.102, 0.004], [5.948, 3.433, 9.738], [3.522, 10.571, 4.735], [6.107, 7.898, 6.85], [2.958, 7.45, 1.829], [4.879, 5.383, 0.441], [3.57, 9.893, 2.128], [2.637, 4.138, 6.689], [10.355, 2.334, 6.662], [2.858, 7.577, 6.928], [3.765, 3.038, 4.453], [0.799, 8.484, 0.742], [2.075, 1.412, 2.46], [8.454, 3.604, 4.04], [5.935, 1.069, 0.849], [8.823, 4.145, 9.534], [10.187, 10.561, 7.517], [7.018, 5.894, 9.471], [8.565, 9.04, 2.703], [2.396, 1.468, 7.284], [6.943, 9.522, 8.918], [1.989, 7.837, 4.287], [8.948, 8.485, 5.51], [5.431, 0.665, 9.264], [5.413, 1.469, 6.637], [7.369, 1.111, 4.788], [4.798, 6.106, 5.036], [10.071, 9.421, 9.586], [4.88, 6.943, 8.789], [3.456, 1.965, 9.301], [0.25, 3.793, 3.439], [3.366, 4.536, 9.25], [1.866, 0.162, 0.317], [8.373, 7.418, 8.035], [5.829, 6.918, 2.779], [7.74, 0.146, 7.036], [8.884, 1.65, 9.007], [4.164, 5.136, 2.597], [10.302, 6.142, 5.065], [9.221, 4.496, 1.336], [4.072, 9.692, 7.476], [0.1, 7.455, 7.419], [2.083, 4.879, 0.92], [3.885, 2.966, 1.012], [7.741, 2.816, 6.854]], "Si": [[7.045, 1.422, 6.361], [5.783, 5.468, 1.912], [3.617, 4.525, 1.145], [0.936, 0.939, 1.42]], "Ti": [[2.77, 8.839, 5.514], [9.667, 3.106, 2.315], [3.136, 1.449, 3.875], [0.537, 9.104, 8.006], [9.356, 6.821, 6.606], [6.708, 7.654, 8.698], [7.206, 7.876, 1.646], [3.531, 6.886, 3.471], [4.977, 2.176, 10.488], [7.796, 4.341, 5.524], [9.756, 9.315, 0.738], [5.241, 5.023, 9.086], [3.456, 8.105, 8.514], [6.142, 7.484, 5.201], [9.424, 3.303, 8.011], [4.97, 9.986, 3.389]]}}, "structure_relaxed_by_dft": {"cubic_cell_side_angstrom": 10.765, "positions_angstrom": {"Nb": [[0.743, 5.547, 3.874], [6.162, 10.164, 10.709], [8.677, 10.635, 8.782], [4.109, 0.735, 7.792], [8.467, 9.855, 4.437], [2.282, 3.309, 8.312], [6.742, 2.435, 3.308], [2.718, 9.241, 0.648], [1.221, 6.557, 0.504], [8.685, 5.605, 10.64], [0.45, 0.855, 5.993], [4.26, 4.424, 5.589]], "O": [[10.538, 6.113, 10.202], [1.373, 9.813, 6.313], [2.0, 9.343, 9.033], [2.539, 7.226, 10.076], [5.225, 1.122, 3.344], [4.396, 8.358, 4.404], [8.909, 7.646, 0.706], [8.18, 10.379, 0.089], [8.203, 1.866, 2.343], [0.39, 6.434, 2.294], [0.022, 2.271, 1.121], [9.965, 0.24, 4.689], [7.531, 6.193, 5.326], [7.265, 5.985, 1.273], [10.565, 10.609, 1.82], [6.085, 9.529, 1.909], [2.561, 5.419, 4.392], [9.111, 4.893, 6.98], [5.2, 4.575, 7.279], [0.514, 3.548, 8.721], [6.138, 3.65, 4.972], [6.543, 9.365, 4.507], [1.59, 1.66, 4.855], [4.283, 9.329, 10.338], [6.291, 3.939, 2.286], [6.511, 8.128, 10.764], [5.965, 3.436, 9.731], [3.532, 10.586, 4.757], [6.114, 7.906, 6.862], [2.967, 7.452, 1.819], [4.886, 5.381, 0.429], [3.55, 9.923, 2.167], [2.661, 4.112, 6.679], [10.376, 2.321, 6.685], [2.869, 7.592, 6.951], [3.777, 3.023, 4.445], [0.809, 8.498, 0.769], [2.067, 1.434, 2.45], [8.47, 3.625, 4.055], [5.968, 1.087, 0.844], [8.83, 4.139, 9.563], [10.235, 10.587, 7.555], [7.022, 5.899, 9.476], [8.552, 9.081, 2.72], [2.368, 1.446, 7.296], [6.939, 9.555, 8.912], [2.005, 7.821, 4.302], [8.928, 8.499, 5.522], [5.414, 0.642, 9.289], [5.443, 1.463, 6.659], [7.391, 1.128, 4.792], [4.831, 6.114, 5.018], [10.087, 9.424, 9.611], [4.892, 6.963, 8.828], [3.468, 1.972, 9.283], [0.243, 3.817, 3.453], [3.372, 4.54, 9.243], [1.853, 0.17, 0.316], [8.386, 7.438, 8.055], [5.816, 6.943, 2.763], [7.787, 0.13, 7.021], [8.888, 1.632, 9.012], [4.181, 5.14, 2.593], [10.309, 6.153, 5.077], [9.233, 4.516, 1.344], [4.077, 9.704, 7.52], [0.088, 7.474, 7.424], [2.083, 4.886, 0.929], [3.897, 2.963, 1.007], [7.76, 2.824, 6.868]], "Si": [[7.076, 1.418, 6.375], [5.792, 5.484, 1.899], [3.62, 4.525, 1.142], [0.925, 0.958, 1.416]], "Ti": [[2.779, 8.84, 5.531], [9.682, 3.122, 2.321], [3.135, 1.437, 3.87], [0.55, 9.122, 8.031], [9.371, 6.836, 6.611], [6.725, 7.677, 8.716], [7.219, 7.907, 1.655], [3.556, 6.893, 3.46], [4.992, 2.188, 10.494], [7.818, 4.353, 5.539], [9.776, 9.335, 0.742], [5.248, 5.038, 9.085], [3.446, 8.1, 8.562], [6.161, 7.505, 5.21], [9.441, 3.315, 8.033], [5.008, 10.008, 3.419]]}}, "run_times": ["melt and quench on the learned potential PET-MAD-S 1.6 (with VASP's single points, to correct its pressure), 6 runs (98 to 102 atoms): 7,149 to 8,272 s each on 4 vCPUs (AMD EPYC).", "r²SCAN+rVV10 relaxation in VASP, 6 runs (98 to 102 atoms): 333 to 7,093 s each on 16 vCPUs (AMD EPYC, Intel Xeon).", "r²SCAN response to a field in VASP, 4 runs (99 to 102 atoms): 1,188 to 4,047 s each on 16 vCPUs (AMD EPYC, Intel Xeon).", "r²SCAN+rVV10 force constants in VASP, 4 runs (99 to 102 atoms): 608 to 1,056 s each on 16 vCPUs (AMD EPYC, Intel Xeon).", "r²SCAN+rVV10 elastic constants in VASP, 6 runs (98 to 102 atoms): 1,178 to 2,481 s each on 16 vCPUs (AMD EPYC).", "HSE06 levels in VASP, 4 runs (99 to 102 atoms): 295 to 364 s each on 16 vCPUs (AMD EPYC).", "r²SCAN optical spectrum in VASP, 4 runs (99 to 102 atoms): 792 to 1,002 s each on 16 vCPUs (AMD EPYC, Intel Xeon).", "r²SCAN response to a field in VASP (again, by damped steps, as the Born charges had missed their sum rule) (102 atoms): 2,618 s on 16 vCPUs (Intel Xeon)."]}